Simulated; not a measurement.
{"what": "The passage of one HCl molecule from the gas through monolayer h-BN with a triangular 16-atom hole (ten B and six N) whose 12 rim atoms are replaced by O.", "series": ["Gases through monolayer h-BN with a triangular 16-atom hole (ten B and six N) whose 12 rim atoms are replaced by O (the gas changes)", "HCl through openings in monolayer h-BN (the opening changes)"], "method": "Plane-wave PAW DFT in VASP 6.6.1, with Gaussian smearing of 0.01 eV, and a correction of the energy for the cell's dipole. Structures, and every value that names no other method, are from r²SCAN+rVV10 on Γ alone, at its own lattice constant. Structures, paths and vibrations are on quicker settings (450 eV, coarser grids and softer datasets), and the values under energies are single points at 500 eV. At each minimum and top the next lower total moment was tried too. So was the next higher, if the free guest and the empty sheet have that much, if moments were opposed, or if the gap for turning a spin was under 1.2 eV. Where a low-lying state had two or more unpaired electrons on separate atoms, one start with those opposed was tried as well. The values of HSE06+D3(BJ), rev-vdW-DF2, RPBE+D3(0) are single points at those structures, from r²SCAN+rVV10's lowest spin state and any of another total within 0.4 eV, and not their own minima or saddles. D3 is added by the library dftd3, with no three-body term. The periodic cell is neutral, with one guest, and the sheet free-standing, with no substrate or field. Spin is collinear, with no spin–orbit coupling. Energies are static, with no zero-point or thermal terms, except where they say so.", "search": "The learned potential PET-MAD-S 1.6 proposed the structures. It relaxed the gas from 36 random places and turns within the sheet, each at a fixed height and within 4.0 Å of the defect's middle, and from ten above it. From 1 of the lowest of those in which the gas and the sheet stayed whole, it pulled the gas out to both sides, which gave 1 whole way through. r²SCAN+rVV10 followed the lowest from end to end, by our own optimiser: each image was relaxed across the path, with a spring to its proposed place, and the saddles of any highest humps were then converged with no spring. A saddle's order was tested only in the gas's own vibrations. Minima were relaxed in r²SCAN+rVV10 with every atom free and the cell fixed. No way was tried on which the gas comes out in pieces or changes atoms with the sheet, and reactions weren't searched for, so a lower route or minimum may exist.", "lab_check": "This kind missed four of its five marks against measurements, in r²SCAN+rVV10, one of them only for want of two rates. The barriers out of bilayer silica's cage for Ar, Kr and Xe are 1% under, 11% over and 22% over those that we infer from release temperatures on Ru (Zhong et al., Adv. Funct. Mater. 29, 1806583), so their rise from Ar to Xe is 57% too steep. Ten wells on graphene are 19% deeper in all than values scaled from graphite's, and neon's twice as deep. Three wells' heights are within 4%. Of twelve measured limits on rates through perfect sheets, ten are met, and for two we have no rate. We found no measured barrier for a known vacancy, boundary or hole, so those are unchecked.", "known_errors": "The search can miss a lower path or minimum. Eight random cases were searched again, harder and from another seed: seven gave the same within 2 meV, and one a top 16% higher. In cells 1.8 times as large, three cases on graphene and h-BN had tops and wells within 7%. The other functionals are at the main one's lattice constant, so part of their spread is strain. In graphene and h-BN, RPBE gains about 0.8 eV for each Å by which the sheet's bonds lengthen in all, which can be most of a low barrier, and rev-vdW-DF2 a third of that. On the chalcogenides that turns the relaxations' noise into up to 0.01 eV, or all of helium's well. ", "definitions": "Energies count from the free, relaxed gas and the empty sheet, unless they say otherwise. The path runs from above the sheet to below it. A height is that of the gas's centre of mass over the sheet's middle plane, as that lies about the opening. A well is a minimum in which the gas is whole, and none of its atoms lies within 1.2 times their covalent radii's sum of one of the sheet's. A minimum that fails that test counts as bonded, but for a noble gas's. The energy that is simply called the well's is that of the lowest before the path's first hump, or where the faces are alike or, as here, a flat sheet buckles by under 0.3 Å, of any deeper one after its last, whose mirror image would come first. One within the opening is any between the first and last humps, and can lie outside the sheet. The contacts are the shortest, and the tightest for the atoms' covalent radii, and needn't be whole shells. An element's widening is the mean move, away from the gas and within the sheet's plane, of its atom that is nearest to the gas and any up to 0.3 Å further. A tilt is the angle of the line from its Cl to its H from the upward normal.", "empty_sheet": {"cell": "B54O12N46", "lattice_constant_A": 2.498, "faces_are_alike": false, "widest_straight_channel_radius_to_the_nuclei_A": 3.88, "buckling_A": 0.17, "cell_moment_muB": 0, "gap_between_the_cells_levels_at_Γ_eV": {"r²SCAN+rVV10": 5.56, "HSE06+D3(BJ)": 6.05}, "about": "This is the lowest form that was found from starts near the plain cut. One whose atoms have hopped to other sites could be lower.", "largest_move_as_the_opening_relaxed_A": 0.14}, "free_gas": {"bonds_A": ["Cl–H 1.276"], "moment_muB": 0}, "outcome": "In r²SCAN+rVV10 the top lies under the free gas, so it's a barrier only to a molecule that has settled in a well.", "energies": {"top_over_the_free_gas_eV": {"r²SCAN+rVV10": -0.212, "HSE06+D3(BJ)": -0.215, "rev-vdW-DF2": -0.203, "RPBE+D3(0)": -0.209}, "well_over_the_free_gas_eV": {"r²SCAN+rVV10": -0.33, "HSE06+D3(BJ)": -0.29, "rev-vdW-DF2": -0.3, "RPBE+D3(0)": -0.31}, "top_over_the_well_eV": {"r²SCAN+rVV10": 0.119, "HSE06+D3(BJ)": 0.075, "rev-vdW-DF2": 0.098, "RPBE+D3(0)": 0.097}}, "agreement": {"top_over_the_free_gas": "The 4 functionals span 0.012 eV (6% of r²SCAN+rVV10's value), and agree on the sign.", "well_over_the_free_gas": "The 4 functionals span 0.040 eV (12% of r²SCAN+rVV10's value), and agree on the sign."}, "the_gas's_vibrations_per_cm": {"about": "Harmonic, with the sheet held still, and negative where imaginary. Those under about 100 are within the noise.", "free": [2961], "at_the_top": [39, 42, 346, 385, 2802], "along_the_path": -69}, "what_zero_point_energy_would_add_to_the_top_eV": 0.042, "well_before_the_top": {"height_A": 2.64, "from_the_axis_A": 3.8, "tilt_degrees": 169, "own_bonds_A": ["Cl–H 1.290"], "closest_contacts_A": ["H to O 2.21", "H to O 2.21", "Cl to O 3.27", "Cl to O 3.27"], "bader_charge_e": -0.02, "largest_move_of_a_sheet_atom_A": 0.05, "cell_moment_muB": 0, "gap_between_the_cells_levels_at_Γ_eV": {"r²SCAN+rVV10": 5.58, "HSE06+D3(BJ)": 6.07}}, "top_of_the_path": {"height_A": -0.16, "from_the_axis_A": 0.68, "tilt_degrees": 87, "own_bonds_A": ["Cl–H 1.287"], "closest_contacts_A": ["H to O 2.04"], "bader_charge_e": -0.01, "widening_A": {"O": 0.0}, "largest_move_of_a_sheet_atom_A": 0.02, "cell_moment_muB": 0, "gap_between_the_cells_levels_at_Γ_eV": {"r²SCAN+rVV10": 5.56, "HSE06+D3(BJ)": 6.04}, "energy_of_deforming_the_sheet_alone_eV": 0.01}, "path": {"about": "In r²SCAN+rVV10 on the quicker settings, with the smearing's entropy. Here energies count from the first image, in which the gas is already near the sheet, at about -0.10 eV from the free gas. The images include the saddles that were climbed. The others are only roughly relaxed, on springs, and can lie a few per cent over those. Of two humps that mirror each other only one was climbed.", "images_height_A": [3.78, 3.24, 2.69, 2.14, 1.77, 1.31, 0.81, 0.28, -0.16, -0.86, -1.31, -1.78, -2.15, -2.7, -3.25, -3.79], "images_eV": [0.0, -0.06, -0.12, -0.15, -0.13, -0.12, -0.11, -0.11, -0.11, -0.11, -0.12, -0.13, -0.14, -0.12, -0.06, -0.01], "images_tilt_degrees": [154, 155, 153, 148, 136, 117, 108, 96, 87, 69, 58, 47, 33, 27, 24, 22], "saddles": [{"height_A": -0.16, "eV": -0.11}]}, "structures": {"about": "Cartesian positions in Å, from r²SCAN+rVV10, of the guest and then of 30 of the sheet's atoms about its way.", "cell": [[19.986, 0.0, 0.0], [-9.993, 17.309, 0.0], [0.0, 0.0, 14.0]], "empty": ["B -2.45 4.35 -0.03", "O -1.22 3.69 -0.04", "B 2.54 -4.30 -0.05", "N 3.77 -5.04 -0.01", "O 2.58 -2.90 -0.06", "O 3.81 -0.78 -0.06", "B 0.00 4.35 -0.02", "O 1.22 3.69 -0.04", "N 0.00 5.79 0.02", "B 3.76 -2.17 -0.04", "N 5.01 -2.89 0.01", "B 4.99 -0.05 -0.04", "N 6.25 -0.75 0.00", "O 5.03 1.33 -0.06", "B 2.45 4.35 -0.03", "O 3.66 3.69 -0.05", "N -6.25 -0.75 0.02", "N -3.77 -5.04 0.01", "N -5.01 -2.89 0.03", "B -4.99 -0.05 -0.02", "O -3.81 -0.78 -0.04", "O -5.03 1.33 -0.04", "B -1.28 -6.40 -0.05", "B -2.54 -4.30 -0.03", "O -1.36 -5.02 -0.05", "B -3.76 -2.17 -0.02", "O -2.58 -2.90 -0.04", "O -3.66 3.69 -0.05", "B 1.28 -6.40 -0.05", "O 1.36 -5.02 -0.07"], "well_before_the_top": ["Cl -0.01 -3.79 2.62", "H 0.00 -4.05 1.36", "B -2.45 4.35 -0.05", "O -1.22 3.69 -0.06", "B 2.55 -4.29 -0.05", "N 3.78 -5.04 0.00", "O 2.58 -2.91 -0.07", "O 3.81 -0.78 -0.07", "B 0.00 4.35 -0.03", "O 1.22 3.69 -0.06", "N 0.00 5.79 0.03", "B 3.77 -2.17 -0.04", "N 5.01 -2.89 0.02", "B 4.99 -0.05 -0.05", "N 6.25 -0.75 0.01", "O 5.03 1.33 -0.08", "B 2.45 4.35 -0.04", "O 3.66 3.69 -0.07", "N -6.25 -0.75 0.01", "N -3.78 -5.04 0.00", "N -5.01 -2.89 0.02", "B -4.99 -0.05 -0.05", "O -3.81 -0.78 -0.07", "O -5.03 1.33 -0.08", "B -1.28 -6.41 -0.07", "B -2.55 -4.30 -0.06", "O -1.36 -5.01 -0.09", "B -3.77 -2.17 -0.04", "O -2.58 -2.91 -0.08", "O -3.66 3.69 -0.07", "B 1.28 -6.41 -0.07", "O 1.36 -5.01 -0.08"], "top_of_the_path": ["Cl -0.16 -0.63 -0.20", "H -1.01 -1.60 -0.14", "B -2.45 4.35 -0.04", "O -1.22 3.69 -0.06", "B 2.54 -4.30 -0.03", "N 3.78 -5.04 0.01", "O 2.58 -2.91 -0.05", "O 3.81 -0.78 -0.05", "B 0.00 4.34 -0.04", "O 1.23 3.69 -0.06", "N 0.00 5.79 0.01", "B 3.76 -2.17 -0.02", "N 5.01 -2.89 0.03", "B 4.99 -0.05 -0.03", "N 6.25 -0.75 0.01", "O 5.03 1.33 -0.06", "B 2.45 4.35 -0.04", "O 3.66 3.69 -0.06", "N -6.25 -0.75 0.01", "N -3.77 -5.04 0.01", "N -5.02 -2.90 0.03", "B -4.99 -0.05 -0.03", "O -3.81 -0.79 -0.05", "O -5.03 1.33 -0.06", "B -1.28 -6.41 -0.05", "B -2.54 -4.30 -0.04", "O -1.36 -5.01 -0.06", "B -3.77 -2.17 -0.02", "O -2.58 -2.90 -0.05", "O -3.66 3.69 -0.06", "B 1.28 -6.40 -0.05", "O 1.36 -5.02 -0.06"]}, "run_times": ["r²SCAN+rVV10 relaxations of the perfect sheet's unit in VASP, at eight lattice constants (2 atoms): 412 s on 8 vCPUs (AMD EPYC).", "starting structures, relaxed by the learned potential PET-MAD-S 1.6, 2 runs (112 atoms): 98 to 314 s each on 4 vCPUs (AMD EPYC).", "r²SCAN+rVV10 relaxation in VASP, with any trials of other spin states, 7 runs (112 to 114 atoms): 2,404 to 11,978 s each on 16 vCPUs (AMD EPYC, Intel Xeon).", "r²SCAN+rVV10 relaxation in VASP, with any trials of other spin states (2 atoms): 515 s on 8 vCPUs (AMD EPYC).", "a search for resting places and paths, by the learned potential PET-MAD-S 1.6 (114 atoms): 598 s on 8 vCPUs (AMD EPYC).", "r²SCAN+rVV10 relaxation of one image across its path, in VASP, 16 runs (114 atoms): 371 to 1,344 s each on 16 vCPUs (AMD EPYC, Intel Xeon).", "r²SCAN+rVV10 search for a saddle in VASP, with the guest's vibrations and any trials of other spin states there, 2 runs (114 atoms): 2,469 to 6,540 s each on 16 vCPUs (AMD EPYC).", "single points in VASP, with any trials of other spin states, by r²SCAN+rVV10, rev-vdW-DF2, RPBE+D3(0), 3 runs (112 to 114 atoms): 1,114 to 1,794 s each on 16 vCPUs (AMD EPYC, Intel Xeon).", "single points in VASP, with any trials of other spin states, by r²SCAN+rVV10, HSE06+D3(BJ), 3 runs (112 to 114 atoms): 1,002 to 1,352 s each on 32 vCPUs (Intel Xeon).", "single points in VASP, with any trials of other spin states, by r²SCAN+rVV10 (112 atoms): 595 s on 16 vCPUs (AMD EPYC).", "the guest's vibrations by finite differences, in r²SCAN+rVV10, in VASP (2 atoms): 434 s on 8 vCPUs (AMD EPYC).", "single points in VASP, with any trials of other spin states, by r²SCAN+rVV10, rev-vdW-DF2, RPBE+D3(0) (2 atoms): 459 s on 8 vCPUs (AMD EPYC).", "single points in VASP, with any trials of other spin states, by r²SCAN+rVV10, HSE06+D3(BJ) (2 atoms): 356 s on 8 vCPUs (AMD EPYC).", "single points in VASP, with any trials of other spin states, by r²SCAN+rVV10 (2 atoms): 54 s on 8 vCPUs (AMD EPYC)."]}